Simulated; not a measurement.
{"formula": "YRu2GeP", "space_group": "I4mm", "property": "Bader charges", "method": {"name": "r²SCAN, with Bader's analysis of the density", "program": "our DFT code", "known_error": "In our tests on over 100 crystals, our DFT code's and VASP's mean charges of an element differed by 0.01 e in the median, and by about 0.3 e at most, in perchlorates, where our DFT code's match a calculation with all the electrons."}, "notes": ["A Bader charge is not an oxidation state: in a salt it's usually smaller, and in an alloy it also counts how the atoms share the space.", "Our own script averages the atoms' charges, and gives any maximum of the density on a bond between two like atoms of a non-metal or metalloid to those atoms.", "Electrons between the atoms, as in an electride, count as an atom's unless the density has a maximum there."], "values": {"mean_charges_e": {"Y": 1.77, "Ru": -0.52, "Ge": -0.14, "P": -0.6}, "mean_basin_volumes_Å3": {"Y": 14.9, "Ru": 17.7, "Ge": 16.4, "P": 16.1}}, "structure": {"cell": {"a": 4.126, "c": 9.725}, "sites": [["Y", "2a", 0, 0, 0], ["Ru", "4b", 0, 0.5, 0.2408], ["Ge", "2a", 0, 0, 0.3755], ["P", "2a", 0, 0, 0.6332]], "relaxed_in": "r²SCAN", "starting_structure": "a calculated one from the Open Quantum Materials Database"}, "ground_state": {"method": "r²SCAN", "program": "our DFT code", "energy_above_hull_meV_per_atom": 0, "magnetic_order": "none"}, "run_times": {"this_property": ["Our DFT code, r²SCAN single point with Bader charges (5 atoms, 1,125 k-points): 19 s on 4 vCPUs (AMD EPYC)."]}}